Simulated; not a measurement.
{"material": "amorphous Zr₄₆Hf₃₇Al₁₇ oxide", "family": "amorphous high-κ oxides", "design": {"base": "Zr", "second": "Hf", "second_percent": 37, "third": "Al", "third_percent": 17, "fourth": null, "fourth_percent": 0, "nitrogen": 0}, "nominal_atomic_percent": {"Al": 5.83, "Hf": 12.69, "O": 65.69, "Zr": 15.78}, "method": "One cell of this glass, which learned potentials quenched from the melt and DFT then relaxed. One cell's values scatter about the glass's. Springs kept the hot anions from pairing. So fast a quench leaves more disorder than a real glass has, and the composition may really crystallise or unmix. VASP then calculated the cells in r²SCAN+rVV10 at one k-point, without spin. A cell counts as relaxed if no force is over 0.15 eV/Å. A learned potential proposes how the ions follow a strain or a field, and directions in which it slides are pinned. That can leave one cell's modulus a fifth too high. The moduli are Voigt's averages, an upper bound. Neighbours are counted within 1.32 times the cation's usual distance to its three nearest anions, and their means are over the cations. The mean bond length averages each kind of bond's median. The formation energy is from the elements' crystals and molecules, whose runs had their own cutoff and k-meshes, with no correction. The electrons' responses are plain r²SCAN's. The spectrum is of independent electrons on a finer mesh, with the empty bands raised by HSE06's shift. Tauc's line is fitted where α is 30,000 to 200,000 per cm, and no gap is given where it ends well below the cells' lowest transitions. The index is at 633 nm, from ε∞ in a finite field, with that spectrum's dispersion.", "check_against_measurements": {"summary": "Against measurements on dense films and bulk glasses of oxides and oxynitrides, this method's mean error, and its root-mean-square error in a change, were: density 1% low and 5% (45 cases); Young's modulus 18% low and 21% (29 cases); index 1% high and 3% (34 cases); dielectric constant κ 3% low and 37% (76 cases); Tauc gap 13% low and 23% (31 cases, and 1 with no value). Over amorphous materials of all sorts, they were 1% high and 2% for 50 bond lengths, and 1% high and 13% for 53 coordination numbers. No formation energy or thermal conductivity was compared.", "properties": {"density": {"bar": "met", "least_change_taken_as_resolved": "12%"}, "Young's modulus": {"bar": "missed, with an error in a change of 21% (23% among films), against a bar of 11% and 64% for predicting no change", "least_change_taken_as_resolved": "26%"}, "refractive index": {"bar": "missed, with an error in a change of 4.1% among films, against a bar of 3.5% and 19% for predicting no change", "least_change_taken_as_resolved": "7%"}, "dielectric constant κ": {"bar": "missed, with an error in a change of 37% (45% among films), against a bar of 15% and 90% for predicting no change", "least_change_taken_as_resolved": "57%"}, "Tauc gap": {"bar": "missed, with an error in a change of 23%, against a bar of 9% and 39% for predicting no change", "least_change_taken_as_resolved": "26%"}, "mean bond length": {"bar": "missed, with an error in a change of 2.7% among films, against a bar of 2% and 22% for predicting no change", "least_change_taken_as_resolved": "4%"}, "mean coordination number": {"bar": "missed, with an error in a change of 13% (15% among films), against a bar of 10% and 69% for predicting no change", "least_change_taken_as_resolved": "17%"}}}, "known_limit": "In the comparison with measurements, five of nine films with much La or Zr had a calculated κ of 1.6 to 1.8 times the measured one, though two of LaLuO₃ had a third too little. So a rise in κ that comes from adding either may not be real.", "atoms_in_the_cell": {"Al": 6, "Hf": 12, "O": 65, "Zr": 16}, "density_g_per_cm3": 6.758, "youngs_modulus_gpa": 153.642, "mean_coordination": 6.176, "mean_bond_length_angstrom": 2.076, "formation_energy_ev_per_atom": -3.628, "bulk_modulus_gpa": 140.984, "shear_modulus_gpa": 58.27, "failures": [], "structure_from_the_learned_potential": {"cubic_cell_side_angstrom": 10.578, "positions_angstrom": {"Al": [[9.899, 4.605, 6.777], [7.785, 2.367, 1.476], [7.891, 3.486, 9.142], [6.693, 0.711, 4.189], [4.411, 3.447, 7.8], [9.091, 4.816, 1.101]], "Hf": [[7.016, 6.664, 10.337], [9.553, 8.761, 1.494], [3.552, 5.431, 4.171], [6.853, 2.529, 6.446], [8.24, 0.204, 9.173], [7.122, 5.785, 7.244], [6.686, 8.091, 4.1], [4.515, 0.501, 9.121], [9.661, 10.065, 6.174], [1.598, 2.715, 5.649], [10.066, 7.491, 9.005], [4.106, 0.394, 5.911]], "O": [[8.579, 3.741, 2.524], [0.28, 10.015, 2.166], [7.568, 3.65, 4.866], [9.299, 6.395, 0.135], [0.144, 2.197, 2.766], [7.819, 9.077, 2.466], [0.655, 8.199, 0.152], [7.915, 6.465, 3.809], [5.36, 6.492, 3.355], [5.311, 9.0, 2.916], [3.544, 6.762, 5.56], [2.765, 6.283, 2.523], [4.85, 6.044, 0.453], [8.091, 7.098, 8.529], [6.399, 7.244, 6.025], [6.283, 10.024, 9.249], [5.005, 1.693, 7.309], [8.106, 1.102, 5.502], [2.054, 5.813, 10.217], [10.272, 7.208, 2.605], [5.499, 1.799, 4.983], [6.739, 4.812, 9.38], [7.372, 1.953, 8.465], [6.044, 8.178, 0.639], [7.886, 1.346, 2.996], [0.422, 8.932, 4.867], [8.506, 8.752, 5.055], [8.896, 9.082, 10.137], [4.993, 4.05, 3.738], [7.631, 0.874, 0.477], [9.952, 0.64, 8.048], [0.884, 6.349, 5.326], [3.319, 3.412, 1.478], [2.866, 9.475, 5.234], [10.552, 5.654, 8.179], [8.375, 3.986, 7.51], [0.215, 1.001, 5.14], [5.769, 4.221, 6.91], [6.151, 3.192, 1.474], [2.907, 1.32, 4.493], [2.366, 1.224, 6.986], [2.548, 0.04, 9.292], [8.724, 3.318, 0.081], [0.037, 8.597, 7.385], [5.65, 7.154, 8.522], [5.472, 0.821, 2.771], [2.309, 6.984, 7.971], [7.999, 9.759, 7.421], [7.401, 5.558, 1.374], [3.942, 4.839, 8.9], [4.396, 9.667, 7.513], [3.286, 8.239, 0.121], [0.305, 4.597, 1.378], [0.535, 3.243, 7.476], [2.93, 3.826, 6.855], [1.689, 3.136, 9.743], [5.992, 9.861, 5.299], [0.658, 0.992, 0.075], [4.402, 0.021, 0.494], [10.371, 3.766, 5.24], [2.467, 1.049, 2.044], [2.63, 8.995, 2.452], [8.873, 5.985, 6.173], [4.551, 2.53, 9.464], [2.46, 3.75, 4.137]], "Zr": [[2.104, 9.998, 0.681], [1.286, 2.606, 1.233], [1.123, 1.449, 8.654], [6.223, 10.12, 1.272], [3.773, 6.909, 9.314], [1.946, 7.821, 6.132], [4.28, 7.681, 1.893], [9.293, 2.43, 4.123], [6.24, 8.838, 7.328], [1.158, 6.408, 1.29], [6.854, 4.805, 3.248], [1.79, 4.707, 8.46], [4.771, 4.014, 0.235], [4.121, 2.283, 3.083], [1.612, 10.315, 3.758], [9.724, 7.13, 4.643]]}}, "structure_relaxed_by_dft": {"cubic_cell_side_angstrom": 10.568, "positions_angstrom": {"Al": [[9.888, 4.586, 6.773], [7.776, 2.364, 1.47], [7.878, 3.478, 9.132], [6.686, 0.708, 4.178], [4.405, 3.443, 7.792], [9.08, 4.82, 1.102]], "Hf": [[7.015, 6.659, 10.32], [9.533, 8.752, 1.486], [3.554, 5.428, 4.197], [6.844, 2.52, 6.441], [8.236, 0.2, 9.156], [7.123, 5.778, 7.235], [6.683, 8.084, 4.096], [4.502, 0.498, 9.11], [9.649, 10.063, 6.165], [1.596, 2.704, 5.631], [10.072, 7.487, 8.994], [4.104, 0.392, 5.897]], "O": [[8.57, 3.738, 2.52], [0.274, 10.0, 2.161], [7.559, 3.652, 4.866], [9.273, 6.403, 0.134], [0.15, 2.187, 2.771], [7.811, 9.082, 2.474], [0.653, 8.187, 0.157], [7.913, 6.458, 3.805], [5.352, 6.493, 3.382], [5.302, 8.988, 2.91], [3.559, 6.77, 5.592], [2.777, 6.261, 2.541], [4.836, 6.045, 0.446], [8.091, 7.098, 8.515], [6.409, 7.241, 6.025], [6.278, 10.022, 9.236], [5.006, 1.687, 7.303], [8.103, 1.101, 5.497], [2.052, 5.804, 10.214], [10.257, 7.203, 2.597], [5.495, 1.8, 4.972], [6.735, 4.804, 9.367], [7.357, 1.946, 8.459], [6.052, 8.168, 0.64], [7.878, 1.352, 2.992], [0.423, 8.931, 4.867], [8.504, 8.738, 5.05], [8.907, 9.075, 10.11], [4.988, 4.051, 3.729], [7.634, 0.87, 0.475], [9.935, 0.648, 8.025], [0.911, 6.353, 5.31], [3.311, 3.402, 1.465], [2.876, 9.473, 5.214], [10.531, 5.641, 8.172], [8.364, 3.969, 7.499], [0.218, 1.003, 5.14], [5.766, 4.213, 6.911], [6.134, 3.168, 1.471], [2.905, 1.325, 4.496], [2.37, 1.218, 6.984], [2.536, 0.035, 9.288], [8.715, 3.322, 0.079], [0.034, 8.596, 7.379], [5.655, 7.13, 8.516], [5.462, 0.811, 2.769], [2.276, 6.994, 7.982], [7.988, 9.753, 7.404], [7.385, 5.552, 1.374], [3.936, 4.836, 8.883], [4.382, 9.655, 7.51], [3.28, 8.233, 0.122], [0.302, 4.6, 1.374], [0.531, 3.244, 7.458], [2.93, 3.814, 6.841], [1.684, 3.133, 9.728], [5.995, 9.854, 5.288], [0.643, 0.992, 0.076], [4.393, 0.014, 0.49], [10.371, 3.775, 5.224], [2.467, 1.041, 2.046], [2.613, 8.964, 2.454], [8.876, 5.97, 6.162], [4.531, 2.526, 9.451], [2.462, 3.748, 4.127]], "Zr": [[2.095, 9.977, 0.685], [1.278, 2.608, 1.23], [1.121, 1.446, 8.644], [6.211, 10.11, 1.271], [3.766, 6.905, 9.302], [1.954, 7.83, 6.133], [4.275, 7.668, 1.892], [9.281, 2.433, 4.124], [6.232, 8.823, 7.335], [1.172, 6.407, 1.306], [6.847, 4.807, 3.252], [1.784, 4.708, 8.45], [4.767, 4.015, 0.23], [4.117, 2.286, 3.077], [1.604, 10.313, 3.75], [9.722, 7.119, 4.639]]}}, "run_times": ["melt and quench on the learned potential PET-MAD-S 1.6 (with VASP's single points, to correct its pressure), 6 runs (99 to 102 atoms): 5,903 to 8,312 s each on 4 vCPUs (AMD EPYC).", "r²SCAN+rVV10 relaxation in VASP, 6 runs (99 to 102 atoms): 367 to 534 s each on 16 vCPUs (AMD EPYC, Intel Xeon).", "r²SCAN response to a field in VASP, 4 runs (102 atoms): 1,398 to 4,312 s each on 16 vCPUs (AMD EPYC, Intel Xeon).", "r²SCAN+rVV10 force constants in VASP, 4 runs (102 atoms): 508 to 913 s each on 16 vCPUs (AMD EPYC, Intel Xeon).", "r²SCAN+rVV10 elastic constants in VASP, 6 runs (99 to 102 atoms): 776 to 1,528 s each on 16 vCPUs (AMD EPYC, Intel Xeon).", "HSE06 levels in VASP, 4 runs (102 atoms): 160 to 622 s each on 16 vCPUs (AMD EPYC, Intel Xeon).", "r²SCAN optical spectrum in VASP, 4 runs (102 atoms): 637 to 1,105 s each on 16 vCPUs (AMD EPYC, Intel Xeon)."]}